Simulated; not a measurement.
{"formula": "La2SnSi", "space_group": "Amm2", "property": "orbital make-up of the electronic states", "method": {"name": "r²SCAN, with Löwdin's projections of the states", "program": "our DFT code", "known_error": "In our tests on 61 crystals, our DFT code and VASP agreed within 0.05 eV on a centre and 1 point on a share nine times in ten, but another choice of orbitals often changes a share by 10 to 60% of itself, and typically moves a centre by 0.1 eV, or by 0.3 for an early metal's d and 0.7 for a metal's p."}, "notes": ["Our DFT code projects the states on free atoms' orbitals, made orthogonal by Löwdin's method, and our own script averages over energy, so counts and shares are approximate.", "A shell's centre is the mean energy of the middle 80% of its filled states, over all its element's atoms, and its marks are the means around their 10% and 90% points. Its count includes its share of the bonds, so a formally empty shell has one too.", "Energies are from the Fermi level, and states are counted down to −12 eV, or −17 for La 5d, Sn 5s, Sn 5p and Si 3p. A shell may have gaps between its marks, so its centre is a mean and needn't be a level. Weight in a distant band can pull a mark far out, and the centre too.", "Densities of states are of both spins, and are converged to about 5%, except beside narrow peaks and in dips. Those at the Fermi level are averaged over about 0.1 eV, so beside a steep edge they take in its tail.", "The rest of the states lies in shells that aren't named, such as most elements' outer s, or in no orbital, as between the atoms. Most metals' empty p shells aren't projected on, so their neighbours' counts and shares take in part of that weight.", "The d shell of La is wide enough to take in part of the neighbours' states, so its weight in the filled states and at the Fermi level can be too high.", "The f shell of La is empty in the free atom, so its count is mixed in from other states, and its weight in the filled states and at the Fermi level depends much on the projection.", "These states are calculated without spin–orbit coupling, which would split Sn 5p."], "caution": "The crystal's structure or ground state is in some doubt; see the notes after the results.", "values": {"filled_shells": {"La 5d": {"electrons_per_atom": 2.2, "centre_eV": -1.81, "lower_mark_eV": -6.1, "upper_mark_eV": -0.2}, "La 4f": {"electrons_per_atom": 0.1, "centre_eV": -1.45, "lower_mark_eV": -4.5, "upper_mark_eV": -0.2}, "Sn 5s": {"electrons_per_atom": 1.3, "centre_eV": -7.35, "lower_mark_eV": -9.0, "upper_mark_eV": -4.5}, "Sn 5p": {"electrons_per_atom": 2.7, "centre_eV": -2.19, "lower_mark_eV": -5.0, "upper_mark_eV": -0.9}, "Si 3p": {"electrons_per_atom": 2.8, "centre_eV": -2.32, "lower_mark_eV": -5.1, "upper_mark_eV": -1.0}}, "states_at_the_fermi_level_per_eV_per_atom": 0.71, "mean_states_per_eV_per_atom_in_ranges_from_the_fermi_level": {"−1.5 to 0 eV": 0.59, "−0.3 to 0 eV": 0.75, "0 to 0.3 eV": 0.58, "0 to 1.5 eV": 0.82}, "shares_at_the_fermi_level_percent": {"La 5d": 69, "Sn 5p": 9, "Si 3p": 8, "La 4f": 6, "the rest": 8}, "states_at_the_fermi_level_per_eV_per_atom_of_its_element": {"La 5d": 0.97, "La 4f": 0.082, "Sn 5s": 0.012, "Sn 5p": 0.25, "Si 3p": 0.24}}, "structure": {"cell": {"a": 6.955, "b": 4.709, "c": 14.188}, "sites": [["La", "2a", 0, 0, 0], ["La", "2a", 0, 0, 0.2575], ["La", "2b", 0.5, 0, 0.0922], ["La", "2b", 0.5, 0, 0.8059], ["Sn", "4c", 0.2935, 0, 0.4398], ["Si", "4c", 0.1809, 0, 0.639]], "relaxed_in": "r²SCAN", "starting_structure": "a calculated one from the Alexandria database"}, "ground_state": {"method": "r²SCAN", "program": "our DFT code", "energy_above_hull_meV_per_atom": 38, "magnetic_order": "ferromagnetic", "kind_of_order_is_decided_in_this_method": false}, "notes_on_the_results": {"notes": ["Within 1.5 eV of the Fermi level the density of states, per eV and atom and averaged over about 0.1 eV, is highest (1.43) at the upper end of that range. Within 1.5 eV of the Fermi level it is lowest (0.34) at −0.85 eV.", "The remaining notes are on the crystal's structure and ground state.", "The magnetic order is undecided, since the lowest states are too close to rank with confidence. DFT often gives a metal weak moments that the real one lacks, so this one's may not be real."]}, "run_times": {"this_property": ["Our DFT code, r²SCAN single point with density of states (8 atoms, 320 k-points, 2,250-point k-mesh for the density of states, spin-polarised): 2.8 min on 16 vCPUs (AMD EPYC)."]}}